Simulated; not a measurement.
{"formula": "C15H14O6", "space_group": "P2_1", "property": "electric field gradients and quadrupole couplings", "method": {"name": "r²SCAN+rVV10", "program": "dft", "known_error": "In our tests on 74 crystals, 83 quadrupole couplings of various elements lay typically 10% from the measured ones, and within 25% four times in five, though small ones can be far off."}, "notes": ["The gradients are for atoms at rest. Vzz is the tensor's principal value of largest size. A coupling is the size of eQVzz/h, for the isotope's tabulated quadrupole moment Q (Stone, IAEA, INDC(NDS)-0833, 2021). A site's number counts its element's sites in the structure's order.", "Our tests had no ²H. Where water or a CH₃, NH₃ or NH₄ group turns, a measured coupling is an average, and can be far smaller.", "The remaining notes are on the crystal's structure and ground state.", "In a crystal of molecules, the gap in r²SCAN+rVV10 was typically 35 to 45% narrower than by G₀W₀ in our tests."], "caution": "Some of these results are doubtful; see the notes after them.", "structure": {"cell": {"a": 8.181, "b": 7.469, "c": 10.198, "beta": 96.73}, "sites": [["C", "2a", 0.005, -0.0129, 0.2234], ["C", "2a", 0.0471, 0.4427, 0.4422], ["C", "2a", 0.0574, 0.9019, 0.3574], ["C", "2a", 0.13, 0.983, 0.5824], ["C", "2a", 0.1331, 0.979, 0.1273], ["C", "2a", 0.1828, 0.8026, 0.0791], ["C", "2a", 0.1963, 0.9916, 0.4515], ["C", "2a", 0.2071, 1, 0.704], ["C", "2a", 0.2409, 0.1414, 0.1234], ["C", "2a", 0.3482, 0.771, 0.0334], ["C", "2a", 0.3725, 0.913, 0.4527], ["C", "2a", 0.3884, 0.7822, 0.345], ["C", "2a", 0.4835, 0.8516, 0.26], ["C", "2a", 0.5011, 0.7917, 0.1257], ["C", "2a", 0.4522, 0.5242, 0.6874], ["H", "2a", -0.0317, 0.1261, 0.2373], ["H", "2a", 0.1046, 0.4153, 0.82], ["H", "2a", 0.0842, 0.7603, 0.3439], ["H", "2a", 0.126, 0.6824, 0.1145], ["H", "2a", 0.1391, 0.9871, 0.7888], ["H", "2a", 0.1665, 0.25, 0.0757], ["H", "2a", 0.2053, 0.1325, 0.4232], ["H", "2a", 0.285, 0.1891, 0.2223], ["H", "2a", 0.3386, 0.0223, 0.7225], ["H", "2a", 0.3459, 0.1157, 0.0694], ["H", "2a", 0.325, 0.6549, 0.337], ["H", "2a", 0.356, 0.7887, 0.9285], ["H", "2a", 0.4143, 0.8588, 0.5503], ["H", "2a", 0.3868, 0.3279, 0.9155], ["O", "2a", 0.0873, 0.4055, 0.5711], ["O", "2a", 0.0714, 0.9142, 0.9968], ["O", "2a", 0.149, 0.4388, 0.3648], ["O", "2a", 0.3608, 0.6292, 0.7317], ["O", "2a", 0.4359, 0.6182, 0.0901], ["O", "2a", 0.4837, 0.0557, 0.4278]], "relaxed_in": "r²SCAN+rVV10", "starting_structure": "a measured one from the Crystallography Open Database"}, "values": {"sites": {"C1": {"Vzz_1e21_V_per_m2": -0.93, "asymmetry": 0.49}, "C2": {"Vzz_1e21_V_per_m2": -3.61, "asymmetry": 0.86}, "C3": {"Vzz_1e21_V_per_m2": 4.57, "asymmetry": 0.24}, "C4": {"Vzz_1e21_V_per_m2": -1.94, "asymmetry": 0.92}, "C5": {"Vzz_1e21_V_per_m2": 3.56, "asymmetry": 0.19}, "C6": {"Vzz_1e21_V_per_m2": 3.47, "asymmetry": 0.17}, "C7": {"Vzz_1e21_V_per_m2": -1.11, "asymmetry": 0.38}, "C8": {"Vzz_1e21_V_per_m2": 4.02, "asymmetry": 0.14}, "C9": {"Vzz_1e21_V_per_m2": 0.96, "asymmetry": 0.33}, "C10": {"Vzz_1e21_V_per_m2": 3.48, "asymmetry": 0.41}, "C11": {"Vzz_1e21_V_per_m2": 4.17, "asymmetry": 0.42}, "C12": {"Vzz_1e21_V_per_m2": 3.65, "asymmetry": 0.42}, "C13": {"Vzz_1e21_V_per_m2": 1.95, "asymmetry": 0.77}, "C14": {"Vzz_1e21_V_per_m2": 3.46, "asymmetry": 0.27}, "C15": {"Vzz_1e21_V_per_m2": -3.54, "asymmetry": 0.71}, "H1": {"Vzz_1e21_V_per_m2": 2.68, "asymmetry": 0.04, "isotope": "2H", "quadrupole_coupling_size_MHz": 0.185, "highest_NQR_line_MHz": 0.141}, "H2": {"Vzz_1e21_V_per_m2": 2.75, "asymmetry": 0.03, "isotope": "2H", "quadrupole_coupling_size_MHz": 0.19, "highest_NQR_line_MHz": 0.144}, "H3": {"Vzz_1e21_V_per_m2": 2.6, "asymmetry": 0.05, "isotope": "2H", "quadrupole_coupling_size_MHz": 0.179, "highest_NQR_line_MHz": 0.137}, "H4": {"Vzz_1e21_V_per_m2": 2.66, "asymmetry": 0.07, "isotope": "2H", "quadrupole_coupling_size_MHz": 0.184, "highest_NQR_line_MHz": 0.141}, "H5": {"Vzz_1e21_V_per_m2": 2.73, "asymmetry": 0.02, "isotope": "2H", "quadrupole_coupling_size_MHz": 0.189, "highest_NQR_line_MHz": 0.143}, "H6": {"Vzz_1e21_V_per_m2": 2.68, "asymmetry": 0.03, "isotope": "2H", "quadrupole_coupling_size_MHz": 0.185, "highest_NQR_line_MHz": 0.14}, "H7": {"Vzz_1e21_V_per_m2": 2.55, "asymmetry": 0.02, "isotope": "2H", "quadrupole_coupling_size_MHz": 0.176, "highest_NQR_line_MHz": 0.133}, "H8": {"Vzz_1e21_V_per_m2": 2.8, "asymmetry": 0.04, "isotope": "2H", "quadrupole_coupling_size_MHz": 0.193, "highest_NQR_line_MHz": 0.147}, "H9": {"Vzz_1e21_V_per_m2": 2.87, "asymmetry": 0.03, "isotope": "2H", "quadrupole_coupling_size_MHz": 0.199, "highest_NQR_line_MHz": 0.15}, "H10": {"Vzz_1e21_V_per_m2": 2.75, "asymmetry": 0.04, "isotope": "2H", "quadrupole_coupling_size_MHz": 0.19, "highest_NQR_line_MHz": 0.145}, "H11": {"Vzz_1e21_V_per_m2": 2.74, "asymmetry": 0.03, "isotope": "2H", "quadrupole_coupling_size_MHz": 0.189, "highest_NQR_line_MHz": 0.143}, "H12": {"Vzz_1e21_V_per_m2": 2.69, "asymmetry": 0.09, "isotope": "2H", "quadrupole_coupling_size_MHz": 0.186, "highest_NQR_line_MHz": 0.143}, "H13": {"Vzz_1e21_V_per_m2": 2.6, "asymmetry": 0.05, "isotope": "2H", "quadrupole_coupling_size_MHz": 0.18, "highest_NQR_line_MHz": 0.137}, "H14": {"Vzz_1e21_V_per_m2": 2.77, "asymmetry": 0.09, "isotope": "2H", "quadrupole_coupling_size_MHz": 0.191, "highest_NQR_line_MHz": 0.147}, "O1": {"Vzz_1e21_V_per_m2": 14.5, "asymmetry": 0.43, "Vzz_axis": "at 37° to its shortest bond (to C)", "isotope": "17O", "quadrupole_coupling_size_MHz": 8.95, "highest_NQR_line_MHz": 2.59}, "O2": {"Vzz_1e21_V_per_m2": -20.6, "asymmetry": 0.28, "Vzz_axis": "at 90° to its shortest bond (to C)", "isotope": "17O", "quadrupole_coupling_size_MHz": 12.8, "highest_NQR_line_MHz": 3.77}, "O3": {"Vzz_1e21_V_per_m2": -14.2, "asymmetry": 0.11, "Vzz_axis": "at 89° to its shortest bond (to C)", "isotope": "17O", "quadrupole_coupling_size_MHz": 8.76, "highest_NQR_line_MHz": 2.62}, "O4": {"Vzz_1e21_V_per_m2": -13.8, "asymmetry": 0.09, "Vzz_axis": "at 89° to its shortest bond (to C)", "isotope": "17O", "quadrupole_coupling_size_MHz": 8.56, "highest_NQR_line_MHz": 2.56}, "O5": {"Vzz_1e21_V_per_m2": -21.2, "asymmetry": 0.23, "Vzz_axis": "at 90° to its shortest bond (to C)", "isotope": "17O", "quadrupole_coupling_size_MHz": 13.1, "highest_NQR_line_MHz": 3.9}, "O6": {"Vzz_1e21_V_per_m2": 15.0, "asymmetry": 0.59, "Vzz_axis": "at 38° to its shortest bond (to C)", "isotope": "17O", "quadrupole_coupling_size_MHz": 9.3, "highest_NQR_line_MHz": 2.63}}}, "ground_state": {"method": "r²SCAN+rVV10", "program": "dft", "energy_above_hull_meV_per_atom": 313, "magnetic_order": "none"}, "notes_on_the_results": {"notes": ["By Löwdin's projections, O2's p orbital along the axis of Vzz holds 1.89 electrons, and the two across it 1.39 each on average; O5's p orbital along the axis of Vzz holds 1.89 electrons, and the two across it 1.38 each on average; O6's p orbital along the axis of Vzz holds 1.27 electrons, and the two across it 1.70 each on average. These counts move charge from anions to cations, so they compare only between sites with like neighbours, and to about 0.03 electron. In our tests such counts followed large changes of a gradient, but not always those of about 10%.", "Where the asymmetry is near 1, Vzz's sign and axis say little.", "The remaining notes are on the crystal's structure and ground state.", "The crystal's relaxation moved far from the starting structure.", "Its volume ends 7% smaller and its cell's a ends 8% shorter than in the measured structure from which it began. The calculation leaves out thermal and zero-point expansion."]}, "run_times": {"this_property": ["r²SCAN+rVV10 single point with electric field gradients (70 atoms, 75 k-points): 32 s on 16 vCPUs (AMD EPYC).", "r²SCAN+rVV10 single point (70 atoms, 75 k-points): 52 s on 16 vCPUs (AMD EPYC).", "Together these used 22 vCPU-minutes."]}}